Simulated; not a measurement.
{"formula": "HfO2", "space_group": "Pbca", "property": "barrier to an ion's migration", "of": {"ion": "O", "charge": -2, "mechanism": "vacancy", "path": "the easiest"}, "method": {"name": "HSE06 in a supercell, on paths from nudged elastic bands in the learned potential PET-MAD", "program": "The DFT code, with UPET 0.3.1 and ASE 3.30 for the paths", "known_error": "In our tests on 21 barriers of charged defects in insulators, nearly all of them vacancies, HSE06 missed the measured one by 0.16 eV on average and was too low in 17, where r²SCAN missed by 0.13 eV."}, "notes": ["The barrier is the least energy, above the lowest form of one isolated vacancy, at which the hops that were found join into an endless path. The energy to make the vacancy, its binding to other defects, and zero-point motion are left out.", "The supercell has 96 atoms and repeats every 10.6 Å, with the crystal's lattice held. The vacancy is made by removing O²⁻, against a uniform background charge, so no polaron goes with it. The lattice is r²SCAN's, and HSE06's own could give another barrier. The potential has no notion of charge, so its own energies may be those of another charge.", "The potential's own figures and the size corrections come from structures that the learned potential PET-MAD relaxed and DFT didn't. The potential was trained on r²SCAN, and has no notion of charge.", "Each energy has its own size correction, for the strain between the defect and its periodic copies, which the potential finds in a cell of 288 atoms. By a sum over point charges, the charge's interaction with its copies makes the barrier too high by about 0.5 eV divided by the static permittivity, which wasn't calculated.", "HSE06 samples the supercell's whole zone with one special k-point.", "An element's sites are numbered in the order in which the structure lists them.", "The search follows a limited number of forms and hops, and can miss a lower path.", "Fixed settings of the search for hops, unless a run says otherwise: BFGS relaxes the defect's forms to 0.015 eV/Å or for 150 steps, whichever comes first. Each hop is first relaxed halfway along, in up to 5 of the roomiest ways past the atoms in between. Only hops that may bear on a barrier, and a few more, get a band, by one of those ways. Another way gets one only if its middle lies below that band's top, so a lower way can be missed. A band starts with 5 to 9 images between its ends, and has springs of 1 eV/Å² and the improved tangent. FIRE moves it to 0.3 eV/Å or for 25 steps, and then, with its top image climbing and looser limits for the others, to 0.04 eV/Å or for 80 steps. A band that passes a resting place is split there. A top image that hasn't settled is then moved on its own, by BFGS. A hop is given up if its ends relax to other places, if over 0.12 eV/Å is left on its top image, or if an atom jumps over 2.2 Å between images. In a larger cell BFGS relaxes each form and saddle to 0.01 eV/Å or for 110 steps, with a saddle kept from moving along its unstable mode, or along its band if none is found. It counts as lost there if its fastest atom's distance to one of its 4 nearest neighbours changes by over 0.3 Å. Any band still running 120 minutes into the search is stopped, and so is any relaxation at 180 minutes.", "Fixed settings of the denser bands in PET-MAD: up to 12 hops that still have no saddle, and may decide the easiest path or the barrier that was asked for, get such bands from two starts, and keep the lower. Those have 7 to 35 images between their ends, whatever number the run has set, and springs of 5 eV/Å². FIRE moves them whole for up to 250 steps, and only then do their top images climb, by BFGS. They are given up 220 minutes into the search, and in this potential the search's other two limits on time are 180 minutes longer than usual.", "Fixed settings of DFT's correction of a hop: it takes up to 10 quasi-Newton steps, which start from the potential's force constants and move no atom over 0.2 Å. They end once the next is predicted to change the energy by under 0.02 eV, or 0.06 after the last that is allowed, and that change is added. A saddle whose first forces reach 0.15 eV/Å (rms) is also tested by a step off it, if any step is left. HSE06 takes its own such steps after the semilocal functional's, from that one's geometry and force constants wherever it has settled the cell.", "The values leave out spin–orbit coupling.", "The remaining notes are on the crystal's structure and ground state.", "A crystal with this formula and space group has been made, but this one began from another, predicted structure, and needn't have the same arrangement of atoms.", "The gap in r²SCAN is typically 20 to 30% too narrow, by our tests."], "structure": {"cell": {"a": 5.162, "b": 5.293, "c": 10.143}, "sites": [["Hf", "8c", 0.041, 0.1575, 0.138], ["O", "8c", 0.1716, 0.6642, 0.5329], ["O", "8c", 0.2471, 0.5878, 0.7761]], "relaxed_in": "r²SCAN", "starting_structure": "a calculated one from the Materials Project"}, "values": {"barrier_eV": 0.77, "path_crosses_the_crystal": "along b", "hops_calculated_in_DFT": [{"between": "O1 and O1", "length_Å": 2.77, "direction": "in the ab plane", "saddle_above_the_lowest_form_eV": 0.77}], "neighbours_of_the_moving_ion": {"at_the_limiting_saddle": "2 Hf at 2.05 to 2.21 Å, 1 more Hf at 2.62 Å and 6 O at 2.62 to 2.98 Å", "nearest_other_atom_there": "Hf at 2.87 Å", "nearest_Hf_there_had_they_not_moved": "1.93 to 2.40 Å", "nearest_Hf_when_it_is_on_its_lattice_site": "3 at 2.05 to 2.12 Å"}, "size_correction_in_the_barrier_eV": -0.08, "by_the_learned_potential_alone": {"barrier_eV": 0.78, "energies_along_the_limiting_hop_without_size_correction_eV": [0.0, 0.4, 0.76, 0.86, 0.67, 0.22, 0.01], "limiting_hop_bows_by_Å": 0.4}}, "ground_state": {"method": "r²SCAN", "program": "dft", "energy_above_hull_meV_per_atom": 10, "magnetic_order": "none"}, "notes_on_the_results": {"notes": ["As the potential relaxes it, without DFT, the vacancy is lowest at O1. It is 0.79 eV higher at O2.", "For comparison, r²SCAN by the DFT code puts the limiting saddle 0.73 eV above the same form of the vacancy, with the same correction for the cell's size, where HSE06 has 0.77.", "On the vacancy as r²SCAN had relaxed it, HSE06 found forces of 0.08 eV/Å (rms), and took 1 step, which moved atoms by up to 0.03 Å. On the saddle as r²SCAN had relaxed it, HSE06 found forces of 0.08 eV/Å (rms), and took 1 step, which moved atoms by up to 0.03 Å.", "Of 14 candidate hops, the potential has a finished band for 9. With no correction for the cell's size, it has the limiting hop's top at 0.86 eV. The lowest hops that this calculation left to the potential are one from O1 to O2, of 2.53 Å, with its top at 0.99 eV; one from O1 to O1, of 2.57 Å, at 1.07 eV; one from O2 to O2, of 2.63 Å in the ac plane, at 1.42 eV. Those with no finished band include one from O1 to O2, of 3.36 Å, whose roughly relaxed middle lies at 3.10 eV.", "HSE06's barrier was sought only for the easiest path. In the semilocal functional, the easiest path takes 0.73 eV, and joining hops into one network in all three directions takes 1.19 eV, by a calculation that rests partly on structures which only the potential relaxed.", "In the supercell the potential has 0.86 eV for the saddle that limits its own easiest path, and on the same structures, with no atom moved, a second potential, PET-OMat, has 0.85 eV.", "The remaining notes are on the crystal's structure and ground state.", "The crystal lies 10 meV per atom above another structure of this formula, a measured one (COD 1528988) in space group P2_1/c."]}, "run_times": {"this_property": ["HSE06 single point, 5 runs: from 12 s (24 atoms, 8 k-points) to 1.8 min (95 atoms, 1 k-point, charged cell) on 16 vCPUs (AMD EPYC), summing to 6.2 min.", "r²SCAN single point, 5 runs: from 9 s (24 atoms, 8 k-points) to 49 s (95 atoms, 1 k-point, charged cell) on 4 vCPUs (AMD EPYC), summing to 3.0 min.", "The learned potential PET-MAD, relaxations and nudged elastic bands for a vacancy's hops, then single points of the smaller cell in PET-OMat (95 atoms, at least 9 paths, minima and saddles relaxed again with 287 atoms): 11 min on 16 vCPUs (AMD EPYC).", "The learned potential PET-MAD, finite-difference Hessian to precondition DFT's steps, 2 runs (95 atoms): 2.2 min each on 4 vCPUs (AMD EPYC).", "Together these used 5.0 vCPU-hours."]}}